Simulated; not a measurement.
{"formula": "MgTe", "space_group": "P6_3/m", "property": "relaxed structure and formation energy", "method": {"name": "r²SCAN+rVV10", "program": "dft"}, "notes": ["A learned potential took the relaxation's first steps, and DFT finished it. No distortion of lower symmetry was looked for, except any that an order of spins or orbitals brings, so the crystal may be unstable against one.", "The values with spin–orbit coupling rest on a further run, with no atom moved. All the others leave it out.", "The hull is built from a list of measured and predicted phases of these elements, in the same method. Most of those were relaxed by a learned potential and then loosely by DFT, which in a few left the potential's cell as it was.", "The formation energy is relative to hcp Mg and trigonal Te.", "The gap in r²SCAN+rVV10 is typically 20 to 30% too narrow, by our tests.", "With spin–orbit coupling a gap in r²SCAN+rVV10 is usually too narrow, so it needn't be nearer the real one than the gap without."], "structure": {"cell": {"a": 10.948, "c": 4.629}, "sites": [["Mg", "6h", 0.0685, 0.4217, 0.25], ["Te", "6h", 0.0918, 0.6903, 0.25]], "relaxed_in": "r²SCAN+rVV10", "before_relaxation": {"source": "a calculated one from the Alexandria database", "space_group": "P6_3/m", "cell": {"a": 11.076, "c": 4.679}, "sites": [["Mg", "6h", 0.0708, 0.423, 0.25], ["Te", "6h", 0.0898, 0.6887, 0.25]]}}, "values": {"formation_energy_eV_per_atom": -0.928, "energy_above_hull_meV_per_atom": 101, "cohesive_energy_eV_per_atom": 3.09, "band_gap_eV": 3.22, "gap_is_direct": true, "least_direct_gap_eV": 3.22, "density_g_per_cm3": 3.15, "volume_Å3_per_atom": 40.04, "magnetic_order": "none", "formation_energy_with_spin_orbit_eV_per_atom": -0.919, "band_gap_with_spin_orbit_eV": 3.03, "least_direct_gap_with_spin_orbit_eV": 3.03, "dimensions_of_bonding": 3, "is_polar": false, "nearest_neighbours_Å": {"Mg–Te": 2.76}, "neighbours": {"Mg": "4 Te (1 at 2.76, 2 at 2.79 and 1 at 2.82 Å) [MgTe₄ tetrahedron, angles 100 to 119°]", "Te": "4 Mg (1 at 2.76, 2 at 2.79 and 1 at 2.82 Å)"}, "shortest_distances_of_other_pairs_Å": {"Mg–Mg": 3.62}, "lowest_mixture_of_other_formulas": [{"formula": "MgTe2", "space_group": "Pa-3", "share_of_atoms": 0.75, "formation_energy_eV_per_atom": -0.716, "structure_is_from": "the Materials Project"}, {"formula": "Mg", "share_of_atoms": 0.25}], "energy_above_that_mixture_meV_per_atom": -392}, "measured": ["Measured on MgTe (phase not stated): band gap 3.6 eV.", "Measured on MgTe (zincblende, F-43m): band gap 3.4 eV (direct, low temperature).", "Measured on MgTe (phase not stated): band gap 3.49 eV.", "Measured on MgTe (F-43m): band gap 3.6 eV.", "Measured on MgTe (F-43m): band gap 3.67 eV (2 K).", "Measured on MgTe (phase not stated): cohesive energy 2.86 eV per atom (heats of formation).", "Measured on MgTe (phase not stated): cohesive energy 571 kJ/mol (heats of formation).", "Measured on MgTe (phase not stated): cohesive energy 132 kcal/mol (four-coordinate structure).", "Measured on MgTe (wurtzite, P63mc): density 3.85 g/cm³.", "Measured on MgTe (wurtzite (B4), P63mc): formation enthalpy -208 kJ/mol, or -1.08 eV/atom (298 K).", "Measured on MgTe (wurtzite (B4), P63mc): formation enthalpy -208 kJ/mol (298 K).", "Measured on MgTe (P63mc): volume 33.00 Å³/atom (diffraction).", "Measured on MgTe (P63mc): volume 32.42 Å³/atom (diffraction)."], "notes_on_the_results": {"notes": ["Through its 4 Te, Mg shares edges with 2 Mg, and corners with 8 Mg (Mg–Te–Mg 112 to 123°).", "The crystal lies 101 meV per atom above another structure of this formula, a measured one (COD 1538744) in space group P6_3mc. That structure has a formation energy of −1.029 eV per atom and 33.2 Å³ per atom, and is listed with 4 atoms in its primitive cell. On its own mesh of k-points, that structure's gap is 3.2 eV in r²SCAN+rVV10.", "No moments survive from a start with parallel spins.", "The band gap is direct, at Γ."], "on_the_method": {"known_error": "On compounds with a large volume per atom in our tests, it missed measured formation enthalpies by 0.06 eV per atom and volumes by 1.7% on average. Its competing phases and elements may have used any of our builds. Put on one zero, their energies agreed within 0.13 meV per atom in nine of ten, but about one magnetic run in fifty ended in another state."}}, "run_times": {"relaxation_and_ground_state": ["The learned potential PET-MAD, first guess at the structure, which DFT may not use (12 atoms): 15 s on 4 vCPUs (AMD EPYC).", "r²SCAN+rVV10 single point, 2 runs (12 atoms, 20 k-points): 8 s and 14 s (spin-polarised) on 4 vCPUs (AMD EPYC).", "r²SCAN+rVV10 relaxation (12 atoms, 20 k-points, 6 steps): 22 s on 4 vCPUs (AMD EPYC).", "r²SCAN+rVV10 relaxation (12 atoms, 128 k-points, 2 steps): 9 s on 16 vCPUs (AMD EPYC).", "r²SCAN+rVV10 single point with band energies (12 atoms, 45 k-points, bands at 40 k-points): 9 s on 16 vCPUs (AMD EPYC).", "r²SCAN+rVV10 single point with band energies (12 atoms, 45 k-points, bands at 3 k-points): 10 s on 4 vCPUs (AMD EPYC).", "r²SCAN+rVV10+SOC single point with band energies, 2 runs (12 atoms, 20 k-points): 11 s (bands at 10 k-points) and 11 s (with a search for the band edges over many further k-points) on 16 vCPUs (AMD EPYC).", "Together these used 15 vCPU-minutes."]}}